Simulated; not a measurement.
{"formula": "GdN", "space_group": "Fm-3m", "property": "the gap and the moments in HISS, a hybrid with two range separations", "method": {"name": "a middle-range hybrid, starting from the crystal as relaxed in r²SCAN", "program": "dft", "run_in": "HISS", "in_general": "HISS has exact exchange only at middle range (Lucero et al., 2012). Spin–orbit coupling and zero-point motion are left out. Allowing for those, in our tests it usually beat HSE06 in main-group semiconductors above 1.5 eV (tetrahedral ones mostly within 0.3), copper and silver halides, and wide-gap ionic crystals, though there it stays too narrow. Narrower gaps were too wide, and transition-metal oxides' by up to 3 eV. The DFT code gives the levels and the moments, and our own scripts find the band edges among them.", "caveats": ["The authors of HISS fitted its three parameters partly to the band gaps of a small set of solids, and this crystal may have been among them."]}, "notes": ["The DFT code calculated the crystal as relaxed in r²SCAN, with no atom moved and in its magnetic order, in HISS, which has exact exchange only at middle range, on PBE: at most 36%, where two electrons are 0.8 Å apart, and none where they meet or are far apart."], "values": {"band_gap_by_HISS_in_eV": 0.39, "excess_of_the_least_direct_gap_over_the_band_gap_by_HISS_in_eV": 0.52}, "structure": {"cell": {"a": 4.974}, "sites": [["Gd", "4a", 0, 0, 0], ["N", "4b", 0.5, 0.5, 0.5]], "relaxed_in": "r²SCAN", "starting_structure": "a measured one from the Crystallography Open Database"}, "notes_on_the_results": {"notes": ["Band gap (HISS): 0.39 eV, indirect, from Γ to X. Both edges belong to the majority spin. The least direct gap within one spin is 0.91 eV, at X.", "Band gap (r²SCAN): none, as the valence and conduction bands overlap, by at least 0.47 eV. The density of states at the Fermi level, averaged over about 0.1 eV, is 0.03 per eV per atom. Its spin polarisation is 100%, in favour of the majority spin. It is a half-metal: the minority spin has a gap of 1.34 eV, with the Fermi level 0.92 eV above the gap's lower edge.", "Moments in HISS: Gd 6.94 (6.93 before) μB, with a net moment of 7.00 μB per formula unit."]}, "run_times": {"this_calculation": ["HISS single point with band energies, 3 runs (2 atoms, 8×8×8 k-mesh, spin-polarised): from 15 s to 25 s (both of those: bands at 2 k-points) on 16 vCPUs (AMD EPYC), summing to 58 s.", "PBEsol+U single point, 2 runs (2 atoms, 4×4×4 k-mesh, spin-polarised): 1 to 2 s each on 4 vCPUs (AMD EPYC).", "PBEsol+U search for the lowest filling of the orbitals (2 atoms, 4×4×4 k-mesh, spin-polarised, light settings): 1 s on 4 vCPUs (AMD EPYC).", "Together these used 16 vCPU-minutes."]}}